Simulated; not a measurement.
{"formula": "La2PuO6", "space_group": "Immm", "property": "orbital make-up of the electronic states", "method": {"name": "r²SCAN+U (U = 1 eV on Pu), with Löwdin's projections of the states", "program": "dft", "known_error": "We haven't tested it with a U on an f shell, and without a U another choice of orbitals often changes a share by 10 to 60% of itself, and typically moves a centre by 0.1 eV, or by 0.3 for an early metal's d and 0.7 for a metal's p."}, "notes": ["The DFT code projects the states on free atoms' orbitals, made orthogonal by Löwdin's method, and our own script averages over energy, so counts and shares are approximate.", "A shell's centre is the mean energy of the middle 80% of its filled states, over all its element's atoms, and its marks are the means around their 10% and 90% points. Its count includes its share of the bonds, so a formally empty shell has one too.", "What a shell has below the lowest energy that is counted, as in the 2s bands of N, O and F, is left out, so its count can be short.", "Energies are from the valence-band top, and states are counted down to −12 eV. A shell may have gaps between its marks, so its centre is a mean and needn't be a level. Weight in a distant band can pull a mark far out, and the centre too.", "The U lowers the filled states of the shell that it acts on and raises the empty ones, so these figures depend on its size.", "In reality the 5f states of Pu are much changed by spin–orbit coupling and by correlation, which are left out, so their figures are only a rough guide.", "The shares of the highest filled and the lowest empty state are means over any states that are degenerate with them. Those within 0.3 eV can differ, since a flatter band nearby can outweigh that state.", "The rest of the states lies in shells that aren't named, such as most elements' outer s, or in no orbital, as between the atoms. Most metals' empty p shells aren't projected on, so their neighbours' counts and shares take in part of that weight.", "The d shells of La and Pu are wide enough to take in part of the neighbours' states, so their weight in the filled states can be too high.", "The f shell of La is empty in the free atom, so its count is mixed in from other states, and its weight in the filled states depends much on the projection.", "The remaining notes are on the crystal's structure and ground state.", "With spin–orbit coupling a gap in r²SCAN+U is usually too narrow, so it needn't be nearer the real one than the gap without.", "r²SCAN+U can choose the wrong magnetic order, or give one to a crystal that really has none."], "caution": "The crystal's structure or ground state is in some doubt; see the notes after the results.", "structure": {"cell": {"a": 4.024, "b": 5.566, "c": 11.392}, "sites": [["La", "4i", 0, 0, 0.3386], ["Pu", "2a", 0, 0, 0], ["O", "4h", 0, 0.2788, 0.5], ["O", "8l", 0, 0.2336, 0.1472]], "relaxed_in": "r²SCAN+U (U = 1 eV on Pu)", "starting_structure": "a calculated one, made by putting other elements into a structure from the Materials Project or the Crystallography Open Database and relaxing it with the learned potential PET-OMat"}, "values": {"filled_shells": {"La 5d": {"electrons_per_atom": 1.1, "centre_eV": -2.63, "lower_mark_eV": -3.8, "upper_mark_eV": -0.9}, "La 4f": {"electrons_per_atom": 0.2, "centre_eV": -1.44, "lower_mark_eV": -3.1, "upper_mark_eV": -0.4}, "Pu 6d": {"electrons_per_atom": 1.4, "centre_eV": -3.29, "lower_mark_eV": -3.9, "upper_mark_eV": -1.9}, "Pu 5f": {"electrons_per_atom": 4.6, "centre_eV": -1.81, "lower_mark_eV": -3.0, "upper_mark_eV": -0.6}, "O 2p": {"electrons_per_atom": 4.6, "centre_eV": -2.01, "lower_mark_eV": -3.6, "upper_mark_eV": -0.5}}, "shares_within_0.3_eV_of_the_valence_band_top_percent": {"O 2p": 79, "Pu 5f": 13, "La 4f": 2, "La 5d": 2, "the rest": 4}, "shares_within_0.3_eV_of_the_conduction_band_bottom_percent": {"Pu 5f": 70, "O 2p": 23, "La 5d": 3, "La 4f": 1, "the rest": 3}, "shares_of_the_highest_filled_state_percent": {"O 2p": 80, "Pu 5f": 13, "La 4f": 2, "La 5d": 1, "the rest": 4}, "shares_of_the_lowest_empty_state_percent": {"Pu 5f": 89, "O 2p": 6, "La 5d": 4, "the rest": 1}, "other_spins_edge_below_the_valence_band_top_eV": 0.22, "other_spins_edge_above_the_conduction_band_bottom_eV": 1.36, "top_and_bottom_have_opposite_spins": false}, "ground_state": {"method": "r²SCAN+U", "program": "dft", "energy_above_hull_meV_per_atom": 75, "magnetic_order": "ferromagnetic", "kind_of_order_is_decided_in_this_method": false}, "notes_on_the_results": {"notes": ["The remaining notes are on the crystal's structure and ground state.", "Another structure of this formula, one built by analogy with a form of La₂MoO₆, in space group C2/c, lies 57 meV per atom below the crystal.", "The ground state's moments on plutonium are the spins alone, without the orbital moments that spin–orbit coupling brings. The real moments on plutonium, and their order, may be quite different, or they may vanish.", "The magnetic order is undecided, since the lowest states are too close to rank with confidence.", "The gap depends on the order: in r²SCAN+U and on the same k-points, another state, with opposed spins and no net moment, has a gap that is 0.23 eV wider.", "The electrons with a U may settle in several states, and this is the lowest that a search found in this cell."]}, "run_times": {"this_property": ["r²SCAN+U single point with density of states (9 atoms, 8×8×8 k-mesh, 15×15×15 k-mesh for the density of states, spin-polarised): 64 s on 16 vCPUs (Intel Xeon)."]}}